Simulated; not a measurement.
{"formula": "Hf2N2S", "space_group": "P-3m1", "property": "lattice thermal conductivity", "of": {"temperature_K": 600}, "method": {"name": "the phonons' Boltzmann equation with three-phonon, four-phonon and isotope scattering, and wave-like tunnelling between branches, on forces from r²SCAN", "program": "The DFT code, phono3py 4.13 and FourPhonon 1.3, with our own scripts for the force constants", "known_error": "In our test of r²SCAN near 300 K on 44 crystals that are bonded in three dimensions, it lay typically 13% above single crystals' measured values and 50% above polycrystals', and one in ten was off by a factor of 2."}, "notes": ["The crystal is taken as perfectly ordered, and any mixing of its elements on one kind of site, as in a solid solution, would usually lower the conductivity, and greatly if their masses differ widely.", "The conductivity is a mean over directions, for the perfect lattice as it is at 0 K, whether or not that survives to this temperature.", "The force constants were fitted to the forces in 114 randomly displaced supercells, with Born charges found by perturbation theory with r²SCAN.", "The strongest bonds set the cubic forces' share, which says little of a loosely held atom.", "The carriers' medians are weighted by the heat that each mode carries, and that of the free path needn't be the product of the other two. These medians follow whichever modes still carry the heat, so more scattering can raise them.", "Branches are counted from the lowest at each wavevector.", "The phonons' mesh has 2,601 wavevectors, and a listed mode's share of the heat is that of all its equivalent wavevectors together. The modes nearest Γ also stand for the longer waves that the mesh misses, so their shares, and those of the lowest frequencies, depend on the mesh.", "Tunnelling between branches is in the conductivity, and is left out of the shares of the heat and of the medians.", "The grains' walls are taken to scatter every phonon. The values by axis within one grain have the bulk crystal's tunnelling.", "Wavevectors q are in the reciprocal axes of the conventional cell.", "The values leave out spin–orbit coupling.", "The remaining notes are on the crystal's structure and ground state.", "A real form can lie above another if it is made at high pressure or temperature. DFT can also misrank two forms, as r²SCAN puts rutile above anatase, and hcp Co above bcc.", "The gap in r²SCAN is typically 20 to 30% too narrow, by our tests."], "caution": "The crystal's structure or ground state is in some doubt; see the notes after the results.", "values": {"conductivity_W_per_m_K": 6.5, "conductivity_by_axis_W_per_m_K": {"a": 7.7, "b": 7.7, "c": 4.0}, "isotopically_pure_conductivity_W_per_m_K": 6.5, "conductivity_in_100_nm_grains_W_per_m_K": 4.7, "conductivity_by_axis_within_one_100_nm_grain_W_per_m_K": {"a": 5.8, "b": 5.8, "c": 2.4}, "frequency_below_which_heat_is_carried_in_100_nm_grains_cm-1": {"50%": 110, "90%": 298}, "percent_of_heat_by_the_lowest_three_branches_in_100_nm_grains": 59, "lattice_thermal_diffusivity_mm2_per_s": 2.4, "isochoric_heat_capacity_MJ_per_m3_K": 2.71, "heat_carriers": {"median_free_path_nm": 12, "median_speed_km_per_s": 2.7, "median_lifetime_ps": 5.2, "percent_of_heat_capacity_that_carries_half_the_heat": 2.5}, "frequency_below_which_heat_is_carried_cm-1": {"50%": 85, "90%": 217}, "percent_of_heat_by_frequency_cm-1": {"0 to 50": 31, "50 to 100": 27, "100 to 150": 17, "150 to 200": 11, "200 to 250": 5, "250 to 300": 1, "300 to 350": 0, "350 to 400": 0, "400 to 450": 0, "450 to 500": 2, "over 500": 5}, "percent_of_heat_by_branch": {"1": 20, "2": 22, "3": 27, "4": 8, "5": 7, "6": 2, "7 to 15": 14}, "modes_that_carry_the_most_heat": [{"branch": 3, "at": "q = (1/17, 0, 0)", "equivalent_wavevectors": 6, "frequency_cm-1": 36, "speed_km_per_s": 5.7, "lifetime_ps": 58, "percent_of_heat": 7.5}, {"branch": 1, "at": "q = (1/17, 0, 0)", "equivalent_wavevectors": 6, "frequency_cm-1": 18, "speed_km_per_s": 3.0, "lifetime_ps": 110, "percent_of_heat": 3.8}, {"branch": 3, "at": "q = (0, 0, 1/9)", "equivalent_wavevectors": 2, "frequency_cm-1": 31, "speed_km_per_s": 5.3, "lifetime_ps": 83, "percent_of_heat": 3.1}, {"branch": 1, "at": "q = (0, 1/17, 1/9)", "equivalent_wavevectors": 6, "frequency_cm-1": 27, "speed_km_per_s": 3.3, "lifetime_ps": 84, "percent_of_heat": 3.0}, {"branch": 2, "at": "q = (0, 1/17, 1/9)", "equivalent_wavevectors": 6, "frequency_cm-1": 29, "speed_km_per_s": 3.2, "lifetime_ps": 67, "percent_of_heat": 2.3}, {"branch": 2, "at": "q = (1/17, 0, 1/9)", "equivalent_wavevectors": 6, "frequency_cm-1": 28, "speed_km_per_s": 3.2, "lifetime_ps": 65, "percent_of_heat": 2.3}, {"branch": 3, "at": "q = (1/17, 1/17, 0)", "equivalent_wavevectors": 6, "frequency_cm-1": 61, "speed_km_per_s": 5.3, "lifetime_ps": 19, "percent_of_heat": 1.6}, {"branch": 3, "at": "q = (1/17, 1/17, 1/9)", "equivalent_wavevectors": 12, "frequency_cm-1": 67, "speed_km_per_s": 5.0, "lifetime_ps": 9.6, "percent_of_heat": 1.3}], "heat_capacity_weighted_anharmonic_linewidth_percent_of_frequency": 2.3, "cubic_forces_at_classical_thermal_displacements_percent_of_harmonic": 18, "four_phonon_percent_of_heat_carrying_phonons_scattering": 9, "tunnelling_percent_of_conductivity": 3}, "structure": {"cell": {"a": 3.579, "c": 6.418}, "sites": [["Hf", "2d", "1/3", "2/3", 0.2966], ["N", "2d", "1/3", "2/3", 0.6342], ["S", "1a", 0, 0, 0]], "relaxed_in": "r²SCAN", "starting_structure": "a calculated one from the Materials Project"}, "ground_state": {"method": "r²SCAN", "program": "dft", "energy_above_hull_meV_per_atom": 15, "magnetic_order": "none"}, "notes_on_the_results": {"notes": ["The conductivity would be 11% higher without four-phonon scattering, and 3% lower in the relaxation-time approximation.", "Our own correction for the longest sound waves, which phono3py's mesh samples poorly, gives 10% of the conductivity.", "Tunnelling isn't calculated again for the mean values without four-phonon scattering, with one isotope of each element and in grains, but is held at 0.17 W/(m K).", "By the fitted force constants, the lowest optical mode at Γ is 121 cm⁻¹, moving the atoms mostly perpendicular to c, with 98% of its kinetic energy on Hf; and the lowest mode of the waves that double the cell, at A, is 57 cm⁻¹, moving the atoms mostly perpendicular to c, with 94% of its kinetic energy on Hf.", "A separate calculation of its harmonic spectrum, by frozen waves, found no imaginary mode at its own wavevectors.", "The remaining notes are on the crystal's structure and ground state.", "The crystal lies 15 meV per atom above another structure of this formula, one built by analogy with a form of Zr₂N₂S, in space group P6_3/mmc."]}, "run_times": {"this_property": ["Drawing of randomly displaced supercells: 1 s on 4 vCPUs (Intel Xeon).", "r²SCAN single point, 114 runs: from 15 s (20 atoms, 20 k-points) to 39 s (30 atoms, 18 k-points) on 4 vCPUs (AMD EPYC), summing to 49 min.", "r²SCAN single point, 4 runs (30 atoms): from 17 s (36 k-points) to 31 s (48 k-points) on 16 vCPUs (AMD EPYC), summing to 90 s.", "r²SCAN DFPT permittivity and Born charges with their ground state (5 atoms, 243 k-points, further k-points of its own for the field's response): 20 s on 4 vCPUs (AMD EPYC).", "phono3py and FourPhonon, phonon Boltzmann transport with three-phonon scattering and randomly sampled four-phonon processes, after a fit of force constants to given forces (5 atoms, 2,601 three-phonon q-points): 2.9 min on 16 vCPUs (AMD EPYC).", "Together these used 4.4 vCPU-hours."]}}